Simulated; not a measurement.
{"formula": "Ca4PdAg2", "space_group": "R-3m", "property": "Bader charges", "method": {"name": "r²SCAN, with Bader's analysis of the density", "program": "our DFT code", "known_error": "In our tests on over 100 crystals, our DFT code's and VASP's mean charges of an element differed by 0.01 e in the median, and by about 0.3 e at most, in perchlorates, where our DFT code's match a calculation with all the electrons."}, "notes": ["A Bader charge is not an oxidation state: in a salt it's usually smaller, and in an alloy it also counts how the atoms share the space.", "Our own script averages the atoms' charges, and gives any maximum of the density on a bond between two like atoms of a non-metal or metalloid to those atoms.", "Electrons between the atoms, as in an electride, count as an atom's unless the density has a maximum there."], "structure": {"cell": {"a": 5.112, "c": 25.302}, "sites": [["Ca", "6c", 0, 0, 0.1228], ["Ca", "6c", 0, 0, 0.3726], ["Pd", "3a", 0, 0, 0], ["Ag", "6c", 0, 0, 0.2507]], "relaxed_in": "r²SCAN", "starting_structure": "a calculated one from the Alexandria database"}, "values": {"mean_charges_e": {"Ca": 1.29, "Pd": -1.65, "Ag": -1.76}, "mean_basin_volumes_Å3": {"Ca": 16.7, "Pd": 34.0, "Ag": 45.0}}, "ground_state": {"method": "r²SCAN", "program": "our DFT code", "energy_above_hull_meV_per_atom": 75, "magnetic_order": "none"}, "run_times": {"this_property": ["Our DFT code, r²SCAN single point with Bader charges (7 atoms, 500 k-points): 15 s on 4 vCPUs (AMD EPYC)."]}}